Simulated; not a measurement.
{"series": "Responses to fields and strains: Al0.75Sc0.25N with n B on cation sites, in a cell of 48 formula units, stress-free", "what_changes": "the number n", "about": "These values are gathered from the members' own records, and the series may have further members that aren't given here. A pair of members is compared in the methods that have both. The methods disagree on it if two put it in opposite orders, each by more than any stated margin, and it's otherwise too close to tell if one is within that margin. Signs are counted likewise. A percentage is null where the mean size is within the margin. Agreement between methods doesn't show that they're right.", "quantities": [{"quantity": "the wurtzite phase's static permittivity along c", "methods_and_checks": ["DFT, for one domain at 0 K, from structures that the learned potential PET-MAD proposed. Each functional has its own relaxations. Against measurements, the static permittivity of stress-free cells in r²SCAN+rVV10 had errors of −35 to +15% (9 values) in AlN and its alloys."], "members": [{"member": "n = 0 (Al36Sc12N48)", "r²SCAN+rVV10": 11.97, "r²SCAN": 11.98, "PBEsol": 12.8, "LDA": 12.58, "HSE06": 11.86}, {"member": "n = 1 (Al35Sc12BN48)", "r²SCAN+rVV10": 12.23, "r²SCAN": 12.24, "PBEsol": 13.05, "LDA": 12.81, "HSE06": 12.1}, {"member": "n = 2 (Al34Sc12B2N48)", "r²SCAN+rVV10": 12.73, "r²SCAN": 12.78, "PBEsol": 13.37, "LDA": 13.1, "HSE06": 12.46}, {"member": "n = 4 (Al32Sc12B4N48)", "r²SCAN+rVV10": 12.14, "r²SCAN": 12.16, "PBEsol": 13.02, "LDA": 12.81, "HSE06": 11.99}, {"member": "n = 6 (Al30Sc12B6N48)", "r²SCAN+rVV10": 14.0, "r²SCAN": 13.97, "PBEsol": 15.2, "LDA": 15.07, "HSE06": 13.82}], "agreement": {"margin": 0.05, "all methods": {"on_each_member's_sign": {"agree": 5, "disagree": 0}, "on_each_pair's_order": {"agree": 9, "disagree": 0, "too_close_to_tell": 1}}, "r²SCAN against r²SCAN+rVV10": {"on_each_member's_sign": {"agree": 5, "disagree": 0}, "on_each_pair's_order": {"agree": 10, "disagree": 0}, "mean_difference": 0.012, "mean_absolute_difference_as_percent_of_the_mean_size": 0.2, "mean_absolute_difference_in_changes_between_members_as_percent_of_their_mean_size": 3.7}, "PBEsol against r²SCAN+rVV10": {"on_each_member's_sign": {"agree": 5, "disagree": 0}, "on_each_pair's_order": {"agree": 9, "disagree": 0, "too_close_to_tell": 1}, "mean_difference": 0.874, "mean_absolute_difference_as_percent_of_the_mean_size": 6.9, "mean_absolute_difference_in_changes_between_members_as_percent_of_their_mean_size": 25.4}, "LDA against r²SCAN+rVV10": {"on_each_member's_sign": {"agree": 5, "disagree": 0}, "on_each_pair's_order": {"agree": 9, "disagree": 0, "too_close_to_tell": 1}, "mean_difference": 0.66, "mean_absolute_difference_as_percent_of_the_mean_size": 5.2, "mean_absolute_difference_in_changes_between_members_as_percent_of_their_mean_size": 32.0}, "HSE06 against r²SCAN+rVV10": {"on_each_member's_sign": {"agree": 5, "disagree": 0}, "on_each_pair's_order": {"agree": 10, "disagree": 0}, "mean_difference": -0.168, "mean_absolute_difference_as_percent_of_the_mean_size": 1.3, "mean_absolute_difference_in_changes_between_members_as_percent_of_their_mean_size": 8.0}}}, {"quantity": "the wurtzite phase's e33, in C/m²", "methods_and_checks": ["DFT, for one domain at 0 K, from structures that the learned potential PET-MAD proposed. Each functional has its own relaxations. Against measurements, the constants e of stress-free cells in r²SCAN+rVV10 had errors of −13 to +24% (14 values) in AlN and its alloys."], "members": [{"member": "n = 0 (Al36Sc12N48)", "r²SCAN+rVV10": 2.25, "r²SCAN": 2.17, "PBEsol": 2.36, "LDA": 2.49, "HSE06": 2.27}, {"member": "n = 1 (Al35Sc12BN48)", "r²SCAN+rVV10": 2.28, "r²SCAN": 2.19, "PBEsol": 2.4, "LDA": 2.53, "HSE06": 2.29}, {"member": "n = 2 (Al34Sc12B2N48)", "r²SCAN+rVV10": 2.22, "r²SCAN": 2.13, "PBEsol": 2.39, "LDA": 2.52, "HSE06": 2.26}, {"member": "n = 4 (Al32Sc12B4N48)", "r²SCAN+rVV10": 2.25, "r²SCAN": 2.15, "PBEsol": 2.38, "LDA": 2.52, "HSE06": 2.24}, {"member": "n = 6 (Al30Sc12B6N48)", "r²SCAN+rVV10": 2.77, "r²SCAN": 2.67, "PBEsol": 2.99, "LDA": 3.16, "HSE06": 2.8}], "agreement": {"margin": 0.015, "all methods": {"on_each_member's_sign": {"agree": 5, "disagree": 0}, "on_each_pair's_order": {"agree": 5, "disagree": 3, "too_close_to_tell": 2}}, "r²SCAN against r²SCAN+rVV10": {"on_each_member's_sign": {"agree": 5, "disagree": 0}, "on_each_pair's_order": {"agree": 9, "disagree": 0, "too_close_to_tell": 1}, "mean_difference": -0.092, "mean_absolute_difference_as_percent_of_the_mean_size": 3.9, "mean_absolute_difference_in_changes_between_members_as_percent_of_their_mean_size": 4.4}, "PBEsol against r²SCAN+rVV10": {"on_each_member's_sign": {"agree": 5, "disagree": 0}, "on_each_pair's_order": {"agree": 6, "disagree": 1, "too_close_to_tell": 3}, "mean_difference": 0.15, "mean_absolute_difference_as_percent_of_the_mean_size": 6.4, "mean_absolute_difference_in_changes_between_members_as_percent_of_their_mean_size": 23.9}, "LDA against r²SCAN+rVV10": {"on_each_member's_sign": {"agree": 5, "disagree": 0}, "on_each_pair's_order": {"agree": 5, "disagree": 1, "too_close_to_tell": 4}, "mean_difference": 0.29, "mean_absolute_difference_as_percent_of_the_mean_size": 12.3, "mean_absolute_difference_in_changes_between_members_as_percent_of_their_mean_size": 31.0}, "HSE06 against r²SCAN+rVV10": {"on_each_member's_sign": {"agree": 5, "disagree": 0}, "on_each_pair's_order": {"agree": 7, "disagree": 1, "too_close_to_tell": 2}, "mean_difference": 0.018, "mean_absolute_difference_as_percent_of_the_mean_size": 0.9, "mean_absolute_difference_in_changes_between_members_as_percent_of_their_mean_size": 10.6}}}, {"quantity": "the wurtzite phase's d33 with its plane clamped, in pm/V", "methods_and_checks": ["DFT, for one domain at 0 K, from structures that the learned potential PET-MAD proposed. Each functional has its own relaxations. Against measurements, the constants d of stress-free cells in r²SCAN+rVV10 had errors of −22 to +28% (9 values) in AlN and its alloys."], "members": [{"member": "n = 0 (Al36Sc12N48)", "r²SCAN+rVV10": 9.06, "r²SCAN": 8.66, "PBEsol": 10.55, "LDA": 10.84, "HSE06": 9.2}, {"member": "n = 1 (Al35Sc12BN48)", "r²SCAN+rVV10": 9.2, "r²SCAN": 8.74, "PBEsol": 10.75, "LDA": 11.02, "HSE06": 9.33}, {"member": "n = 2 (Al34Sc12B2N48)", "r²SCAN+rVV10": 8.93, "r²SCAN": 8.49, "PBEsol": 10.58, "LDA": 10.85, "HSE06": 9.13}, {"member": "n = 4 (Al32Sc12B4N48)", "r²SCAN+rVV10": 9.18, "r²SCAN": 8.68, "PBEsol": 10.81, "LDA": 11.27, "HSE06": 9.18}, {"member": "n = 6 (Al30Sc12B6N48)", "r²SCAN+rVV10": 12.06, "r²SCAN": 11.47, "PBEsol": 14.69, "LDA": 15.2, "HSE06": 12.29}], "agreement": {"margin": 0.05, "all methods": {"on_each_member's_sign": {"agree": 5, "disagree": 0}, "on_each_pair's_order": {"agree": 6, "disagree": 1, "too_close_to_tell": 3}}, "r²SCAN against r²SCAN+rVV10": {"on_each_member's_sign": {"agree": 5, "disagree": 0}, "on_each_pair's_order": {"agree": 8, "disagree": 0, "too_close_to_tell": 2}, "mean_difference": -0.478, "mean_absolute_difference_as_percent_of_the_mean_size": 4.9, "mean_absolute_difference_in_changes_between_members_as_percent_of_their_mean_size": 6.9}, "PBEsol against r²SCAN+rVV10": {"on_each_member's_sign": {"agree": 5, "disagree": 0}, "on_each_pair's_order": {"agree": 8, "disagree": 0, "too_close_to_tell": 2}, "mean_difference": 1.79, "mean_absolute_difference_as_percent_of_the_mean_size": 18.5, "mean_absolute_difference_in_changes_between_members_as_percent_of_their_mean_size": 37.2}, "LDA against r²SCAN+rVV10": {"on_each_member's_sign": {"agree": 5, "disagree": 0}, "on_each_pair's_order": {"agree": 8, "disagree": 0, "too_close_to_tell": 2}, "mean_difference": 2.15, "mean_absolute_difference_as_percent_of_the_mean_size": 22.2, "mean_absolute_difference_in_changes_between_members_as_percent_of_their_mean_size": 46.7}, "HSE06 against r²SCAN+rVV10": {"on_each_member's_sign": {"agree": 5, "disagree": 0}, "on_each_pair's_order": {"agree": 7, "disagree": 0, "too_close_to_tell": 3}, "mean_difference": 0.14, "mean_absolute_difference_as_percent_of_the_mean_size": 1.4, "mean_absolute_difference_in_changes_between_members_as_percent_of_their_mean_size": 8.3}}}, {"quantity": "the wurtzite phase's thickness coupling kt², in %", "methods_and_checks": ["DFT, for one domain at 0 K, from structures that the learned potential PET-MAD proposed. Each functional has its own relaxations. Against measurements, the coupling of stress-free cells in r²SCAN+rVV10 had errors of −4 to +94% (7 values) in AlN and its alloys."], "members": [{"member": "n = 0 (Al36Sc12N48)", "r²SCAN+rVV10": 16.1, "r²SCAN": 15.0, "PBEsol": 18.0, "LDA": 19.5, "HSE06": 16.6}, {"member": "n = 1 (Al35Sc12BN48)", "r²SCAN+rVV10": 16.2, "r²SCAN": 15.0, "PBEsol": 18.3, "LDA": 19.7, "HSE06": 16.7}, {"member": "n = 2 (Al34Sc12B2N48)", "r²SCAN+rVV10": 15.0, "r²SCAN": 13.8, "PBEsol": 17.6, "LDA": 19.1, "HSE06": 15.8}, {"member": "n = 4 (Al32Sc12B4N48)", "r²SCAN+rVV10": 16.1, "r²SCAN": 14.8, "PBEsol": 18.2, "LDA": 20.0, "HSE06": 16.2}, {"member": "n = 6 (Al30Sc12B6N48)", "r²SCAN+rVV10": 21.3, "r²SCAN": 19.8, "PBEsol": 24.6, "LDA": 26.4, "HSE06": 22.0}], "agreement": {"margin": 0.15, "all methods": {"on_each_member's_sign": {"agree": 5, "disagree": 0}, "on_each_pair's_order": {"agree": 7, "disagree": 2, "too_close_to_tell": 1}}, "r²SCAN against r²SCAN+rVV10": {"on_each_member's_sign": {"agree": 5, "disagree": 0}, "on_each_pair's_order": {"agree": 7, "disagree": 0, "too_close_to_tell": 3}, "mean_difference": -1.26, "mean_absolute_difference_as_percent_of_the_mean_size": 7.4, "mean_absolute_difference_in_changes_between_members_as_percent_of_their_mean_size": 7.1}, "PBEsol against r²SCAN+rVV10": {"on_each_member's_sign": {"agree": 5, "disagree": 0}, "on_each_pair's_order": {"agree": 7, "disagree": 0, "too_close_to_tell": 3}, "mean_difference": 2.4, "mean_absolute_difference_as_percent_of_the_mean_size": 14.2, "mean_absolute_difference_in_changes_between_members_as_percent_of_their_mean_size": 26.0}, "LDA against r²SCAN+rVV10": {"on_each_member's_sign": {"agree": 5, "disagree": 0}, "on_each_pair's_order": {"agree": 7, "disagree": 0, "too_close_to_tell": 3}, "mean_difference": 4.0, "mean_absolute_difference_as_percent_of_the_mean_size": 23.6, "mean_absolute_difference_in_changes_between_members_as_percent_of_their_mean_size": 31.5}, "HSE06 against r²SCAN+rVV10": {"on_each_member's_sign": {"agree": 5, "disagree": 0}, "on_each_pair's_order": {"agree": 7, "disagree": 0, "too_close_to_tell": 3}, "mean_difference": 0.52, "mean_absolute_difference_as_percent_of_the_mean_size": 3.1, "mean_absolute_difference_in_changes_between_members_as_percent_of_their_mean_size": 12.6}}}, {"quantity": "the wurtzite phase's C33, in GPa", "methods_and_checks": ["DFT, for one domain at 0 K, from structures that the learned potential PET-MAD proposed. Each functional has its own relaxations. Against measurements, the stiffness of stress-free cells in r²SCAN+rVV10 had errors of −16 to +14% (19 values) in AlN and its alloys."], "members": [{"member": "n = 0 (Al36Sc12N48)", "r²SCAN+rVV10": 248.0, "r²SCAN": 251.0, "PBEsol": 224.0, "LDA": 230.0, "HSE06": 246.0}, {"member": "n = 1 (Al35Sc12BN48)", "r²SCAN+rVV10": 248.0, "r²SCAN": 250.0, "PBEsol": 224.0, "LDA": 230.0, "HSE06": 246.0}, {"member": "n = 2 (Al34Sc12B2N48)", "r²SCAN+rVV10": 249.0, "r²SCAN": 251.0, "PBEsol": 226.0, "LDA": 232.0, "HSE06": 248.0}, {"member": "n = 4 (Al32Sc12B4N48)", "r²SCAN+rVV10": 244.0, "r²SCAN": 248.0, "PBEsol": 220.0, "LDA": 224.0, "HSE06": 244.0}, {"member": "n = 6 (Al30Sc12B6N48)", "r²SCAN+rVV10": 230.0, "r²SCAN": 233.0, "PBEsol": 204.0, "LDA": 208.0, "HSE06": 228.0}], "agreement": {"margin": 1.5, "all methods": {"on_each_member's_sign": {"agree": 5, "disagree": 0}, "on_each_pair's_order": {"agree": 7, "disagree": 0, "too_close_to_tell": 3}}, "r²SCAN against r²SCAN+rVV10": {"on_each_member's_sign": {"agree": 5, "disagree": 0}, "on_each_pair's_order": {"agree": 7, "disagree": 0, "too_close_to_tell": 3}, "mean_difference": 2.8, "mean_absolute_difference_as_percent_of_the_mean_size": 1.1, "mean_absolute_difference_in_changes_between_members_as_percent_of_their_mean_size": 11.9}, "PBEsol against r²SCAN+rVV10": {"on_each_member's_sign": {"agree": 5, "disagree": 0}, "on_each_pair's_order": {"agree": 7, "disagree": 0, "too_close_to_tell": 3}, "mean_difference": -24.2, "mean_absolute_difference_as_percent_of_the_mean_size": 9.9, "mean_absolute_difference_in_changes_between_members_as_percent_of_their_mean_size": 14.3}, "LDA against r²SCAN+rVV10": {"on_each_member's_sign": {"agree": 5, "disagree": 0}, "on_each_pair's_order": {"agree": 7, "disagree": 0, "too_close_to_tell": 3}, "mean_difference": -19.0, "mean_absolute_difference_as_percent_of_the_mean_size": 7.8, "mean_absolute_difference_in_changes_between_members_as_percent_of_their_mean_size": 28.6}, "HSE06 against r²SCAN+rVV10": {"on_each_member's_sign": {"agree": 5, "disagree": 0}, "on_each_pair's_order": {"agree": 7, "disagree": 0, "too_close_to_tell": 3}, "mean_difference": -1.4, "mean_absolute_difference_as_percent_of_the_mean_size": 0.6, "mean_absolute_difference_in_changes_between_members_as_percent_of_their_mean_size": 11.9}}}]}